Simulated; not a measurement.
{"formula": "LaSc0.25Pd0.75O3", "space_group": "Pnma", "property": "random alloy", "of": {"alloy": "LaSc1-xPdxO3", "x": 0.75}, "method": {"name": "r²SCAN on a special quasirandom cell of 80 atoms, at 0 K and without the entropy of mixing", "program": "The DFT code, and icet 4.0 for the arrangement", "known_error": "We have no test on such alloys, and in our tests on eight alloys of two metals, the mixing energy missed the measured or fitted one by 17 meV per atom on average, and by 48 in Cu–Au."}, "notes": ["In our tests two codes' mixing energies differed by up to 1.3 meV per atom, which here would be 0.03 eV in the interaction parameter.", "In our tests on metals, r²SCAN made strong magnets' moments 14% too large on average, and gave moments to many that have no magnetic order, which can also shift a mixing energy.", "Without a U, r²SCAN's gap in a compound with moments on an open d shell can be several times too narrow, or missing.", "The cell holds only 4 Sc atoms, so it is a rough stand-in for a random alloy.", "The distances are means over each shared site's 6 nearest atoms."], "caution": "Some of these results are doubtful; see the notes after them.", "values": {"mixing_energy_meV_per_atom": 6.6, "interaction_parameter_eV_per_shared_site": 0.176, "formation_energy_eV_per_atom": -2.564, "net_spin_moment_μB_per_atom": 0.04, "mean_sizes_of_spin_moments_in_atomic_spheres_μB": {"Pd": 0.16}, "density_g_per_cm3": 7.05, "volume_Å3_per_atom": 13.1, "volume_above_vegards_law_percent": 0.1, "mean_nearest_neighbour_distances_Å": {"Sc–O": 2.09, "Pd–O": 2.1}}, "structure": {"cell": {"a": 5.865, "b": 7.899, "c": 5.658}, "sites": [["La", "4c", 0.0565, 0.25, 0.4863], [{"Sc": 0.25, "Pd": 0.75}, "4a", 0, 0, 0], ["O", "4c", 0.4671, 0.25, 0.5989], ["O", "8d", 0.2043, 0.5499, 0.7001]], "relaxed_in": "r²SCAN", "starting_structure": "one between the relaxed LaScO3 and LaPdO3, both begun in the structure of LaScO3, which is a measured one from the Crystallography Open Database"}, "ground_state": {"method": "r²SCAN", "program": "dft", "energy_above_hull_meV_per_atom": 37}, "notes_on_the_results": {"notes": ["The cell has no gap in r²SCAN, so HSE06 wasn't run.", "Among measured and predicted phases the hull is of La2Pd2O7 (Fd-3m), La2Pd2O5 (P4_2/m) and LaScO3 (Pnma), and lies 30 meV per atom below the end members in this structure, from which the mixing energy is taken.", "The mixing energy takes the end members on the cell's own k-points, and would be 6.6 meV per atom with them on their usual meshes. In our tests on small cells of metals, the k-points left errors of up to 4 meV per atom in the mixing energy.", "Neither end member was found to have moments, and the cell was started with parallel spins on Pd. Another cell, which was started without spin, gave a mixing energy of 8.0 meV per atom, at x = 0.75. No other start was tried, so a lower state may exist.", "The structure is the supercell's average, in LaScO3's symmetry, and the atoms lie up to 0.25 Å from its sites. A learned potential took the relaxation's first steps, and DFT finished it.", "The formation energy is relative to double hcp La, fcc Pd (ferromagnetic in r²SCAN, unlike the real metal; the moments lower that metal by about 10 meV per Pd atom), hcp Sc (ferromagnetic in r²SCAN, unlike the real metal; the moments lower that metal by about 40 meV per Sc atom) and O₂ molecules."]}, "run_times": {"this_property": ["r²SCAN single point, 2 runs (20 atoms): 14 s (36 k-points, spin-polarised) and 15 s (150 k-points) on 4 vCPUs (AMD EPYC).", "r²SCAN relaxation (20 atoms, 36 k-points, 5 steps): 15 s on 4 vCPUs (AMD EPYC).", "r²SCAN single point with band energies (20 atoms, 36 k-points, bands at 72 k-points): 9 s on 16 vCPUs (AMD EPYC).", "r²SCAN single point with band energies, 2 runs (20 atoms, 36 k-points): 11 s (bands at 15 k-points) and 14 s (bands at 19 k-points) on 4 vCPUs (AMD EPYC).", "The learned potential PET-MAD, first guess at the structure, which DFT may not use (20 atoms): 13 s on 4 vCPUs (Intel Xeon).", "r²SCAN single point, 7 runs (20 atoms): from 12 s (72 k-points, light settings) to 31 s (36 k-points, spin-polarised) on 4 vCPUs (AMD EPYC), summing to 2.6 min.", "r²SCAN single point, 32 runs: from 8 s (20 atoms, 72 k-points, spin-polarised, light settings) to 5.8 min (80 atoms, 5×5×5 k-mesh) on 16 vCPUs (AMD EPYC), summing to 24 min.", "r²SCAN single point (80 atoms, 5×5×5 k-mesh, spin-polarised): 12 min on 32 vCPUs (AMD EPYC).", "r²SCAN relaxation, 10 runs: from 13 s (20 atoms, 72 k-points, spin-polarised, 2 steps) to 24 min (80 atoms, 60 k-points, spin-polarised, 6 steps) on 16 vCPUs (AMD EPYC), summing to 40 min.", "r²SCAN single point with band energies (20 atoms, 200 k-points, bands at 148 k-points): 19 s on 16 vCPUs (AMD EPYC).", "The learned potential PET-OMat, relaxations of the shaken end members, with the choice of their supercell (80 atoms): 23 s on 4 vCPUs (Intel Xeon).", "icet and the learned potential PET-OMat, search for a special quasirandom structure, and its relaxation to start DFT from (80 atoms): 54 s on 4 vCPUs (Intel Xeon).", "r²SCAN relaxation, unconverged, 3 runs (80 atoms, 60 k-points): from 9.3 min (7 steps) to 40 min (spin-polarised, 6 steps) on 16 vCPUs (AMD EPYC), summing to 58 min.", "Together these used 40 vCPU-hours.", "Its runs, timed or not, include those on its pure end members."]}}